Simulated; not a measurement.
{"formula": "SrMgB12", "space_group": "P4/mmm", "property": "relaxed structure and formation energy", "method": {"name": "r²SCAN", "program": "dft", "known_error": "On alloys and other crystals with few anions or none in our tests, it missed measured formation enthalpies by 0.05 eV per atom and volumes by 1.5% on average. Its competing phases and elements may have used any of our builds. Put on one zero, their energies agreed within 0.13 meV per atom in nine of ten, but about one magnetic run in fifty ended in another state."}, "notes": ["A learned potential took the relaxation's first steps, and DFT finished it. No distortion of lower symmetry was looked for, except any that an order of spins or orbitals brings, so the crystal may be unstable against one.", "The hull is built from a list of measured and predicted phases of these elements, in the same method. Most of those were relaxed by a learned potential and then loosely by DFT, which in a few left the potential's cell as it was.", "A label such as B1 counts that element's sites, in the structure's order.", "Our list of phases has no other structure of this formula, so none was compared."], "caution": "Some of these results are doubtful; see the notes after them.", "structure": {"cell": {"a": 4.146, "c": 8.28}, "sites": [["Sr", "1a", 0, 0, 0], ["Mg", "1b", 0, 0, 0.5], ["B", "2h", 0.5, 0.5, 0.103], ["B", "2h", 0.5, 0.5, 0.4007], ["B", "8t", 0.2022, 0.5, 0.2537]], "relaxed_in": "r²SCAN", "before_relaxation": {"source": "a calculated one from the Alexandria database", "space_group": "P4/mmm", "cell": {"a": 4.159, "c": 8.305}, "sites": [["Sr", "1a", 0, 0, 0], ["Mg", "1b", 0, 0, 0.5], ["B", "2h", 0.5, 0.5, 0.1029], ["B", "2h", 0.5, 0.5, 0.4007], ["B", "8t", 0.2021, 0.5, 0.2536]]}}, "values": {"formation_energy_eV_per_atom": -0.28, "energy_above_hull_meV_per_atom": 65, "cohesive_energy_eV_per_atom": 5.84, "band_gap_eV": 0.34, "gap_is_direct": true, "least_direct_gap_eV": 0.34, "density_g_per_cm3": 2.82, "volume_Å3_per_atom": 10.16, "magnetic_order": "none", "dimensions_of_bonding": 3, "is_polar": false, "nearest_neighbours_Å": {"B–B": 1.64, "Mg–B": 3.03, "Sr–B": 3.05}, "neighbours": {"Sr": "24 B (8 at 3.05 and 16 at 3.07 Å)", "Mg": "24 B (16 at 3.03 and 8 at 3.04 Å)", "B1": "5 B (1 at 1.71 and 4 at 1.76 Å) and 4 Sr at 3.05 Å", "B2": "5 B (1 at 1.64 and 4 at 1.73 Å) and 4 Mg at 3.04 Å", "B3": "5 B at 1.68 to 1.76 Å, 2 Mg at 3.03 Å and 2 Sr at 3.07 Å"}, "lowest_mixture_of_other_formulas": [{"formula": "SrB6", "space_group": "Pm-3m", "share_of_atoms": 0.5, "formation_energy_eV_per_atom": -0.527, "structure_is_from": "the Materials Project"}, {"formula": "MgB7", "space_group": "Imma", "share_of_atoms": 0.381, "formation_energy_eV_per_atom": -0.16, "structure_is_from": "the Materials Project"}, {"formula": "MgB4", "space_group": "Pnma", "share_of_atoms": 0.119, "formation_energy_eV_per_atom": -0.174, "structure_is_from": "the Materials Project"}], "energy_above_that_mixture_meV_per_atom": 65}, "notes_on_the_results": {"notes": ["With a gap as narrow as this crystal's, r²SCAN can put the wrong valley lowest, as it does in Ge.", "The formation energy is relative to fcc Sr (ferromagnetic in r²SCAN, unlike the real metal; the moments lower that metal by about 8 meV per Sr atom), hcp Mg and α-rhombohedral B.", "No moments survive from a start with parallel spins.", "The band gap is direct, at Γ. The valence bands are as high at X, to within 0.01 eV.", "In r²SCAN, a gap as narrow as this crystal's is often half the real one, or less."]}, "run_times": {"relaxation_and_ground_state": ["The learned potential PET-MAD, first guess at the structure, which DFT may not use (14 atoms): 12 s on 4 vCPUs (AMD EPYC).", "r²SCAN single point, 3 runs (14 atoms): from 6 s (72 k-points, light settings) to 8 s (64 k-points, spin-polarised) on 4 vCPUs (AMD EPYC), summing to 21 s.", "r²SCAN relaxation (14 atoms, 128 k-points, 7 steps): 12 s on 4 vCPUs (AMD EPYC).", "r²SCAN relaxation (14 atoms, 294 k-points, 2 steps): 6 s on 16 vCPUs (AMD EPYC).", "r²SCAN single point with band energies (14 atoms, 192 k-points, bands at 108 k-points): 6 s on 16 vCPUs (AMD EPYC).", "r²SCAN single point with band energies (14 atoms, 192 k-points, bands at 16 k-points): 8 s on 4 vCPUs (AMD EPYC).", "Together these used 6.7 vCPU-minutes."]}}